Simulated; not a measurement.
{"formula": "RbCeTeCl2", "space_group": "Cmcm", "property": "refractive index and optical absorption", "method": {"name": "r²SCAN+rVV10 by independent particles, moved to HSE06's gap, without excitons, local fields, phonons or spin–orbit coupling", "program": "dft", "known_error": "We have no test on magnets, and in our tests on 54 other crystals with direct gaps over 1.2 eV, it missed the refractive index measured below the gap by 3% on average."}, "notes": ["Spin–orbit coupling, which is left out, splits a partly filled f shell, and may change the gap and this spectrum markedly.", "The onsets share the error of HSE06's gap. We have no test on such magnets, and in our tests on 44 magnetic insulators of 3d metals HSE06 missed the measured gap by 0.7 eV on average.", "Coordinates of k are in the reciprocal axes of the conventional cell.", "The remaining notes are on the crystal's structure and ground state.", "r²SCAN leaves the 4f electron of trivalent Ce at the Fermi level, which can make an insulator a metal. A partly filled 4f shell has several states in r²SCAN, and a calculation can end in one that is up to 0.1 eV per atom above the lowest.", "Beside the open 4f shell of trivalent Ce, Eu or Yb, the gap in r²SCAN+rVV10 usually opens at the 4f levels, and was 4 to 8 times too narrow in our tests on five oxides.", "r²SCAN+rVV10 can choose the wrong magnetic order, or give one to a crystal that really has none."], "caution": "Some of these results are doubtful; see the notes after them.", "values": {"refractive_index_at_long_wavelengths": 1.97, "electronic_permittivity": 3.88, "refractive_index_at_589_nm": 2.06, "refractive_index_at_589_nm_by_polarisation": {"along a": 2.16, "along b": 1.86, "along c": 2.15}, "birefringence_at_long_wavelengths": 0.219, "birefringence_at_589_nm": 0.294, "abbe_number": null, "onset_of_direct_absorption_at_1_per_μm_eV": 3.08, "onset_above_band_gap_eV": 1.15, "onset_of_direct_absorption_at_10_per_μm_eV": 3.78, "direct_absorption_at_589_nm_per_μm": 0.056, "efficiency_of_an_ideal_solar_cell_0.5_μm_thick_by_direct_absorption_percent": 3.7}, "structure": {"cell": {"a": 4.566, "b": 17.114, "c": 9.086}, "sites": [["Rb", "4c", 0, 0.2777, 0.25], ["Ce", "4a", 0, 0, 0], ["Te", "4c", 0, 0.5124, 0.25], ["Cl", "8f", 0, 0.1578, 0.5264]], "relaxed_in": "r²SCAN+rVV10", "starting_structure": "a calculated one from the Alexandria database"}, "ground_state": {"method": "r²SCAN+rVV10", "program": "dft", "energy_above_hull_meV_per_atom": 67, "magnetic_order": "antiferromagnetic"}, "notes_on_the_results": {"notes": ["Every transition is moved up by 1.41 eV, which makes the least direct gap 1.93 eV, as in HSE06. That is also its band gap.", "The transition across r²SCAN+rVV10's least direct gap, at the zone-boundary point k = (0, 1, 0), is forbidden or nearly so: its Kane energy 2|p|²/m is under 0.01 eV. The first transition at that point whose mean Kane energy is 1 eV or more lies 1.18 eV higher.", "Direct absorption that is under 1 per μm, but can still matter in a thick piece, begins at the least direct gap of 1.93 eV.", "Some polarisation reaches 1 per μm at 3.07 eV, and at 3.62 eV all of them do, a spread of 0.55 eV. By axis, it is first reached at 3.08 eV along a, 3.62 eV along b and 3.07 eV along c.", "Up to 9 eV, the mean ε₂, smoothed by 0.1 eV, has peaks of 1.7 at 3.9 eV and 4.6 at 7.3 eV.", "Light of 589 nm lies above the direct gap, so the index there is the real part of a complex one, which we haven't tested and which can change fast with the wavelength. The mean index rises by 0.0854 from 656 to 486 nm, for an Abbe number of 12.5, which doesn't count, since the crystal absorbs at or near those wavelengths.", "Sunlight (AM1.5G) offers 16.3 mA/cm² above the band gap of 1.93 eV, of which a film 500 nm thick on a mirror, with no reflection at its front, absorbs 2.5. With only the radiative loss of a perfect absorber with that gap, a film's efficiency would be 3.7%. That is as uncertain as the absorption near the edge.", "The shift exceeds the gap that it corrects, so the strength of the absorption near the edge is uncertain. Where that absorption is strong, the index is uncertain too, even at long wavelengths. In a magnet one shift for all transitions is crude, and those within an ion's own shell, which colour many such crystals, are missing. If p, d or f levels of Te form a band edge, spin–orbit coupling mixes them, which can brighten a weak or forbidden transition, though not one that parity forbids, and can shrink the spread between polarisations. r²SCAN+rVV10 misplaces the f levels of Ce, so the transitions from or to them are unreliable."]}, "run_times": {"this_property": ["HSE06 single point with band energies (10 atoms, 36 k-points, bands at 4 k-points, spin-polarised): 5.5 min on 16 vCPUs (AMD EPYC).", "r²SCAN+rVV10 single point with independent-particle optics, 2 runs (10 atoms, 108 k-points, spin-polarised): 1.8 min (1 k-point for the optics, 42 empty bands) and 11 min (85 empty bands, k·p interpolation between the k-points) on 16 vCPUs (Intel Xeon).", "Together these used 4.8 vCPU-hours."]}}